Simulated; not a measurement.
{"material": "amorphous HfSiO₄", "defect": "Gd in place of Hf", "method": "These results are calculated by density functional theory, in the hybrid HSE06 unless a key names another functional. The film is modelled by 6 periodic cells, with no surface, which were chosen from 8 for a low energy, a wide gap and few dangling bonds. First the learned potential PET-MAD-S 1.6 quenched them from the melt at about 70 K/ps, with springs to keep hot anions from pairing. r²SCAN then aged each by keeping whichever of over 100 local disturbances lowered it, and r²SCAN+rVV10 relaxed it to zero stress. Plain r²SCAN then relaxed its atoms once more. Each site is a random Hf atom of a cell. The film only relaxes about the defect, and isn't melted or annealed with it, so an impurity that was there during growth may be bonded otherwise. Our plane-wave PAW DFT code relaxed each charge at fixed volume and spin, first in r²SCAN (500 eV) from distorted starts and from the neighbouring charges' structures, and then in HSE06 (450 eV) from the best of those, at Γ. Spin–orbit coupling and zero-point motion are left out. Charged cells have Kumagai and Oba's correction, and vertical levels that of Gake et al., both in our own code, with the film's dielectric constants from perturbation theory in r²SCAN, at Γ in one to three of its cells.", "known_error": "In our tests, mostly on vacancies, H and main-group guests in oxides and nitrides, a site's thermodynamic level in HSE06 moved by 0.05 eV in VASP at the same structures (root mean square), by 0.2 in a cell four times as large, and by 0.2 with 60% more starts, which moved a mean of six sites by 0.1. Most hardly moved, and a few by 1 eV or more. Those starts moved HSE06's vertical levels by 0.4 eV, and formation energies in both HSE06 and r²SCAN by 0.2, apart from two sites in Si₃N₄. Where we compared them, HSE06's gaps of such cells lay from about 1.5 eV under measured ones (SiO₂ and AlN) to about 1 over (Nb₂O₅), so whether a level near an edge is in a real film's gap isn't settled.", "check_against_measurements": "In HSE06, eleven vertical levels in amorphous oxides were 0.9 eV from measured absorption, photoemission and detrapping energies (root mean square), which misses our bar of 0.6, though an absorption also has the attraction that these leave out. The error in a change was 1.2 eV, against 2.1 for predicting none. HSE06's thermodynamic levels in two silicate glasses failed against redox potentials in melts: under 80% of pairs were in order, and changes were worse than predicting none. A melt compensates each charge and these cells don't, and the errors follow the defect's charge, by about 1 eV for each unit.", "warnings": ["Where a relaxed state has an unpaired hole on the film's anions, its spin was only tried parallel to the 4f shell's."], "definitions": "A level is the Fermi level at which two relaxed charges are equal in energy, whatever barrier lies between them. A vertical level keeps the atoms of its first charge, and has no attraction between electron and hole. Each method's edges are its own highest filled and lowest empty levels of the same cell with nothing added. They can be tail states, and they and the film's own traps can lie on the miscoordinated atoms that a fast quench leaves. U is the level at which a charge gains an electron less that at which it loses one. It is given only at sites where every carrier is on or beside the defect, and the spin on the Gd changes in both steps with no bond between anions made or broken, so its mean needn't be the difference of the mean levels. A carrier counts as spread if under about half of it lies in a sphere of 15 atoms' volume. So small a cell can't hold a shallow, hydrogen-like state. A state with no unpaired electron is spin-restricted. Each method has its own state of each charge, which is the lowest that it found, except that one with a spread carrier has to be 0.7 eV lower to count, and one with a carrier trapped elsewhere 0.5 eV. Charges that weren't tried can be lower, as the film itself can trap further carriers. A bond is any contact within 0.45 Å of the covalent radii's sum that no third atom bridges at over 80°. Formation energies have the Fermi level at the method's own valence edge, and exchange atoms with hcp Gd and hcp Hf. They leave out what the glass itself gained, where undoing the defect shows a gain. If the Gd held all the change, its formal valence would be the charge plus 4.", "charges_tried": ["0", "−1"], "sites": 6, "levels": [{"charges": "0/−1", "above_valence_edge_in_hse06_ev": {"mean": 1.17, "standard_deviation": 0.29, "sites": 6}, "below_conduction_edge_in_hse06_ev": {"mean": 4.77, "standard_deviation": 0.32, "sites": 6}, "above_valence_edge_by_site_in_hse06_ev": [1.21, 0.85, 1.16, 1.64, 0.88, 1.3], "above_valence_edge_where_all_carriers_are_on_or_beside_the_defect_in_hse06_ev": {"mean": 1.33, "standard_deviation": 0.22, "sites": 4}, "above_valence_edge_in_r2scan_ev": {"mean": 0.48, "standard_deviation": 0.25, "sites": 6}, "notes_on_hse06": ["At 4 of the 6 sites the spin changes on the atoms beside the Gd, and hardly on the Gd itself.", "At 2 of the 6 sites a carrier lies mainly on the film's atoms beyond the defect's first neighbours at charge 0, in a trap that the film has anyway or that the defect made."]}], "vertical_levels": [{"from_charge": "0", "to_charge": "−1", "above_valence_edge_in_hse06_ev": {"mean": 2.98, "standard_deviation": 0.3, "sites": 4}, "below_conduction_edge_in_hse06_ev": {"mean": 2.95, "standard_deviation": 0.33, "sites": 4}, "above_valence_edge_by_site_in_hse06_ev": [2.81, null, 2.73, 3.41, null, 2.97], "notes_on_hse06": ["At 2 of the 6 sites there is no value, as a carrier lay away from the defect, the orbital nearest the gap wasn't the defect's, the changed state wasn't found on it, or a calculation failed. The mean leaves such sites out."]}, {"from_charge": "−1", "to_charge": "0", "above_valence_edge_in_hse06_ev": {"mean": 0.08, "standard_deviation": 0.09, "sites": 3}, "below_conduction_edge_in_hse06_ev": {"mean": 5.87, "standard_deviation": 0.06, "sites": 3}, "above_valence_edge_by_site_in_hse06_ev": [null, null, 0.12, 0.14, null, -0.03], "notes_on_hse06": ["At 3 of the 6 sites there is no value, as a carrier lay away from the defect, the orbital nearest the gap wasn't the defect's, the changed state wasn't found on it, or a calculation failed. The mean leaves such sites out.", "At 1 of the 6 sites it lies within the valence band."]}], "states_in_hse06": [{"charge": "0", "sites_by_where_its_carriers_lie": {"on or beside the defect": 4, "some trapped elsewhere in the film": 2}, "sites_where_it_is_the_lowest_of_the_charges_tried_somewhere_in_the_gap": 6, "sites_by_unpaired_electrons": {"8": 6}, "sites_by_element_with_most_spin": {"Gd": 6}, "the_guests_spin_and_bonds_are_of": "the 4 of these sites with no carrier elsewhere", "spin_on_the_added_Gd_where_the_state_has_unpaired_electrons": {"mean": 6.97, "standard_deviation": 0.01, "sites": 4}, "bonds_of_the_added_Gd": {"O": {"mean_number": 6.8, "mean_length_angstrom": 2.36}}, "formation_energy_in_r2scan_ev": {"mean": 2.56, "standard_deviation": 0.36, "sites": 6}}, {"charge": "−1", "sites_by_where_its_carriers_lie": {"on or beside the defect": 6}, "sites_where_it_is_the_lowest_of_the_charges_tried_somewhere_in_the_gap": 6, "sites_by_unpaired_electrons": {"7": 6}, "sites_by_element_with_most_spin": {"Gd": 6}, "spin_on_the_added_Gd_where_the_state_has_unpaired_electrons": {"mean": 6.98, "standard_deviation": 0.01, "sites": 6}, "bonds_of_the_added_Gd": {"O": {"mean_number": 6.8, "mean_length_angstrom": 2.37}}, "formation_energy_in_r2scan_ev": {"mean": 3.04, "standard_deviation": 0.37, "sites": 6}}], "film": {"cells": 6, "atoms_in_a_cell": {"Hf": 18, "O": 72, "Si": 18}, "atoms_of_all_its_cells_by_number_of_bonds_in_r2scan": {"Hf": {"5": 20, "6": 59, "7": 25, "8": 4}, "O": {"2": 219, "3": 196, "4": 17}, "Si": {"4": 107, "5": 1}}, "density_in_r2scan_rvv10_g_per_cm3": 5.42, "static_dielectric_constant_in_r2scan": 9.19, "electronic_dielectric_constant_in_r2scan": 3.09, "gap_in_hse06_ev": 5.94, "gap_in_r2scan_ev": 4.77, "cells_found_to_trap_one_hole_stably_with_nothing_added_in_hse06": "6 of 6", "level_of_that_hole_above_valence_edge_in_hse06_ev": {"mean": 0.82, "standard_deviation": 0.19, "sites": 6}, "cells_found_to_trap_one_electron_stably_with_nothing_added_in_hse06": "6 of 6", "level_of_that_electron_above_valence_edge_in_hse06_ev": {"mean": 5.36, "standard_deviation": 0.13, "sites": 6}}, "run_times": ["a batch of r²SCAN relaxations in our DFT code, 49 runs (108 atoms): 13 to 1,095 s each on 16 vCPUs (AMD EPYC).", "a batch of HSE06 relaxations in our DFT code, 25 runs (108 atoms): 52 to 1,720 s each on 16 vCPUs (AMD EPYC).", "a batch of HSE06 single points in our DFT code, 4 runs (108 atoms): 231 to 291 s each on 16 vCPUs (AMD EPYC)."]}